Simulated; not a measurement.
{"formula": "CuPN2", "space_group": "I-42d", "property": "point defect", "of": {"defect": "N vacancy"}, "method": {"name": "HSE06 supercell at one k-point, with the atoms held where r²SCAN left them after a search in PBEsol, and corrected for its size", "program": "VASP 6.6.1, with our DFT code for the band gap and the permittivities, and pydefect 0.10.1 for the correction", "known_error": "Seven anion vacancies' levels were 0.5 eV from measured ones on average."}, "notes": ["Charges from +3 to −3 were calculated, in a supercell of 96 atoms whose images lie 9.9 Å apart. There, at one mean-value k-point, away from Γ, VASP relaxed 18 defect structures with PBEsol, and then, with r²SCAN, the best at each charge that the defect held. A relaxation stops, often at its first step in the second functional, once it is predicted to gain under 4 meV more in the first or 8 meV in the second, and that gain is counted. One that runs out of steps may have up to 50 meV left. The size correction (after Kumagai and Oba) uses a static permittivity of 10.3 to 10.4 by axis.", "The remaining notes are on the crystal's structure and ground state.", "The gap in r²SCAN is typically 20 to 30% too narrow, by our tests."], "caution": "Some of these results are doubtful; see the notes after them.", "values": {"host_band_gap_eV": 3.29, "stable_charges": [0, -1], "transition_levels": [{"charges": "0/-1", "above_valence_band_eV": 1.55, "below_conduction_band_eV": 1.74}]}, "structure": {"cell": {"a": 4.461, "c": 7.692}, "sites": [["Cu", "4a", 0, 0, 0], ["P", "4b", 0, 0, 0.5], ["N", "8d", 0.3341, 0.25, 0.125]], "relaxed_in": "r²SCAN", "starting_structure": "a calculated one from the Materials Project"}, "ground_state": {"method": "r²SCAN", "program": "our DFT code", "energy_above_hull_meV_per_atom": 16, "magnetic_order": "none"}, "notes_on_the_results": {"notes": ["VASP then ran HSE06 on three of the defect's structures and on the perfect cell, with the atoms held. Those are the states that were stable in r²SCAN or might become so, and the hybrid hasn't tested any other charge. The valence-band top is the perfect cell's highest level, moved by r²SCAN's step from its k-point to the true top, and the gap of 3.3 eV is HSE06's by our DFT code.", "As the Fermi level rises through the gap, the defect's charge goes from 0 to −1. (0/−1) lies 1.55 eV above the valence-band top and 1.74 eV below the conduction-band bottom. No positive state was found to be stable in the gap.", "Counting from the valence-band top, the study from r²SCAN's energies, in the same gap, has (0/−1) at 1.97 eV.", "At a charge of 0, with one unpaired electron and 47% of the atoms' spin on one Cu and two P, its 2 nearest P (at first 1.65 Å away) move about 0.05 Å outwards. At a charge of −1, its 2 nearest P (at first 1.65 Å away) move about 0.05 Å outwards.", "At a charge of 0, HSE06 leaves a force of 0.8 eV/Å, net of any in the perfect cell, on an atom, so that state might gain up to some tenths of an eV by relaxing.", "HSE06 often makes so wide a gap too narrow, by a few tenths of an eV or, in the widest, by over 2 eV, so levels may lie further from one edge or both than is given, and one just inside the true gap may be missed."]}, "run_times": {"this_property": ["Our DFT code, r²SCAN single point (8 atoms, 5×5×5 k-mesh): 5 s on 4 vCPUs (AMD EPYC).", "Our DFT code, HSE06 single point with band energies (8 atoms, 5×5×5 k-mesh, bands at 2 k-points): 12 s on 16 vCPUs (AMD EPYC).", "Our DFT code, r²SCAN single point with band energies (8 atoms, 245 k-points, bands at 4 k-points): 7 s on 4 vCPUs (AMD EPYC).", "Our DFT code, r²SCAN DFPT Γ-point phonons, permittivity and Born charges with their ground state (8 atoms, 200 k-points, further k-points of its own for the field's response): 14 s on 16 vCPUs (AMD EPYC).", "pydefect, finite-size charge corrections, 21 runs: 2 to 3 s each on 4 vCPUs (AMD EPYC), summing to 52 s.", "Its runs, timed or not, include those on the perfect crystal, and the semilocal search for the defect's structures."]}}